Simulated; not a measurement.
{"formula": "Ba8SbP4", "space_group": "F-43m", "property": "band gap and magnetic moments under pressure", "method": {"name": "r²SCAN+rVV10, from cells of slightly less and more volume with the shape and atoms relaxed, at 0 K", "program": "dft", "known_error": "In our tests of r²SCAN on nine mostly stiff crystals without moments, the gap's dE/d ln V was on average 1.0 eV from the measured one and its dE/dP 7 meV per GPa, though a soft crystal's error per GPa can be many times that, and those tests say nothing of a magnet's slopes."}, "notes": ["The slopes leave out spin–orbit coupling, which can change them.", "The remaining notes are on the crystal's structure and ground state.", "r²SCAN+rVV10 can choose the wrong magnetic order, or give one to a crystal that really has none."], "caution": "Some of these results are doubtful; see the notes after them.", "structure": {"cell": {"a": 13.528}, "sites": [["Ba", "16e", 0.1414, 0.1414, 0.1414], ["Ba", "16e", 0.6117, 0.6117, 0.6117], ["Sb", "4a", 0, 0, 0], ["P", "16e", 0.3784, 0.3784, 0.3784]], "relaxed_in": "r²SCAN+rVV10", "starting_structure": "a calculated one from the Alexandria database"}, "values": {"gap_slope_with_pressure_meV_per_GPa": 36.0, "gap_slope_with_log_volume_eV": -0.73, "least_direct_gap_slope_with_log_volume_eV": -0.84, "log_moment_slope_with_log_volume": 0.05, "hydrostatic_bulk_modulus_GPa": 20.2}, "ground_state": {"method": "r²SCAN+rVV10", "program": "dft", "energy_above_hull_meV_per_atom": 134, "band_gap_eV": 0.3, "band_gap_with_spin_orbit_eV": 0.3, "magnetic_order": "ferromagnetic", "kind_of_order_is_decided_in_this_method": false}, "notes_on_the_results": {"notes": ["With 1% less and more volume (steps of 0.01 in ln V), and the shape and atoms relaxed, in the same magnetic order, the pressure changes by +0.20 and −0.20 GPa, which is a bulk modulus of 20.2 GPa.", "The r²SCAN+rVV10 gap changes by +7 meV when squeezed and by −7 meV when stretched, so dE/d ln V is −0.73 eV and dE/dP is 36.0 meV per GPa.", "The least direct gap changes by +8 meV when squeezed and by −9 meV when stretched, so its dE/d ln V is −0.84 eV and its dE/dP is 41.5 meV per GPa.", "The integral of the spin density's size, which is 0.08 μB per atom, changes by −0.05% when squeezed and by +0.06% when stretched, so d ln m/d ln V is 0.05. The net moment doesn't change.", "In this method a strain lowers the structure's energy, so it is mechanically unstable, and these results are for it with its symmetry kept.", "A slope of under 1 eV in the volume is within the method's error, so even its sign is unsure.", "The remaining notes are on the crystal's structure and ground state.", "The magnetic order is undecided, since a rougher run with opposed spins, which are slight within the atomic spheres, ended near or below parallel spins and wasn't followed up.", "In r²SCAN+rVV10, a gap as narrow as this crystal's is often half the real one, or less."]}, "run_times": {"this_property": ["r²SCAN+rVV10 relaxation in a fixed cell, 3 runs (13 atoms, 4×4×4 k-mesh, spin-polarised): from 21 s (1 step) to 56 s (4 steps) on 16 vCPUs (Intel Xeon), summing to 1.9 min.", "r²SCAN+rVV10 single point with band energies, 3 runs (13 atoms, 4×4×4 k-mesh, bands at 16 k-points, spin-polarised): 16 to 28 s each on 16 vCPUs (Intel Xeon), summing to 70 s.", "Together these used 49 vCPU-minutes."]}}